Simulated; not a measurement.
{"formula": "CaNi2Cu3", "space_group": "P6/mmm", "property": "plasma frequency and Fermi velocity", "method": {"name": "r²SCAN", "program": "The DFT code and BoltzTraP2 26.3.1", "known_error": "In our tests on 28 metals, its plasma frequencies missed the measured ones by 13% in the median and were mostly too high, most of all in the magnets Fe and FeSn, at 1.7 and 2.6 times the measured."}, "notes": ["BoltzTraP2 interpolated the bands from 480 irreducible k-points. The sums over the Fermi surface are at 300 K, without spin–orbit coupling. The plasma frequency is Drude's, unscreened. All electrons are taken to have one mean free path λ, which isn't calculated. Correlations that make electrons heavier are left out."], "structure": {"cell": {"a": 4.955, "c": 3.959}, "sites": [["Ca", "1a", 0, 0, 0], ["Ni", "2c", "1/3", "2/3", 0], ["Cu", "3g", 0.5, 0, 0.5]], "relaxed_in": "r²SCAN", "starting_structure": "a calculated one from the Open Quantum Materials Database"}, "values": {"plasma_frequency_eV": 4.56, "rms_fermi_velocity_1e5_m_per_s": 5.0, "resistivity_times_mean_free_path_1e-16_ohm_m2": 12.6, "lowest_plasma_frequency_eV": 4.53, "highest_plasma_frequency_eV": 4.57, "resistivity_times_mean_free_path_along_best_axis_1e-16_ohm_m2": 12.4, "resistivity_times_mean_free_path_along_worst_axis_1e-16_ohm_m2": 13.0}, "ground_state": {"method": "r²SCAN", "program": "dft", "energy_above_hull_meV_per_atom": 24, "magnetic_order": "none"}, "notes_on_the_results": {"notes": ["The plasma frequency is 4.57 eV in the ab plane and 4.53 along c, with a root mean square of 4.56. On their own k-mesh, these sums have 0.45 states per eV and atom at the Fermi level.", "The resistivity times λ is 12.4 × 10⁻¹⁶ Ω m² in the ab plane and 13.0 along c, with a harmonic mean of 12.6."]}, "run_times": {"this_property": ["r²SCAN single point with band energies, 4 runs (6 atoms, 640 k-points): from 13 s (bands at 98 k-points) to 26 s (bands at 320 k-points) on 4 vCPUs (AMD EPYC), summing to 69 s.", "r²SCAN single point with band energies (6 atoms, 640 k-points, bands at 480 k-points): 8 s on 16 vCPUs (AMD EPYC).", "BoltzTraP2, band interpolation and Boltzmann transport, 3 runs (6 atoms, 6 bands): from 11 s (98 irreducible k-points) to 13 s (189 irreducible k-points) on 4 vCPUs (AMD EPYC), summing to 36 s.", "Together these used 9.1 vCPU-minutes."]}}